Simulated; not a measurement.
{"formula": "Cs3Ba2NpSe6", "space_group": "C2/m", "property": "magnetic ordering temperature, exchange couplings and magnons", "method": {"name": "r²SCAN+rVV10 fit to collinear orders' energies, with a classical Monte Carlo", "program": "The DFT code and UppASD 6.0.2", "known_error": "Our tests had too few crystals with such spins to give its error."}, "notes": ["These values belong to the calculated collinear order, which may well not be the real one, and another order would have others.", "The couplings are from the energies of collinear orders, with the relaxed crystal held. 10 runs were made, in cells of up to 24 atoms. The k-meshes have 24 to 32 points.", "The Curie–Weiss temperature is much rougher than an ordering temperature, and can have the wrong sign where couplings compete.", "With the same couplings, quantum spins S would have mean-field and Curie–Weiss temperatures (S + 1)/S times as large as these classical ones.", "The remaining notes are on the crystal's structure and ground state.", "A partly filled 5f shell has several states in r²SCAN, and a calculation can end in one that is up to 0.1 eV per atom above the lowest, with another gap and another ranking of the magnetic orders.", "The ground state's moments on neptunium are the spins alone, without the orbital moments that spin–orbit coupling brings. The real moments on neptunium, and their order, may be quite different, or they may vanish.", "r²SCAN puts the filled 5f levels of neptunium too high and the empty ones too low, so the real gap may be much wider than r²SCAN's.", "With spin–orbit coupling a gap in r²SCAN+rVV10 is usually too narrow, so it needn't be nearer the real one than the gap without.", "r²SCAN+rVV10 can choose the wrong magnetic order, or give one to a crystal that really has none."], "caution": "Some of these results are doubtful; see the notes after them.", "structure": {"cell": {"a": 7.93, "b": 13.665, "c": 8.657, "beta": 107.65}, "sites": [["Cs", "2a", 0, 0, 0], ["Cs", "4g", 0, 0.3229, 0], ["Ba", "4h", 0, 0.1655, 0.5], ["Np", "2d", 0, 0.5, 0.5], ["Se", "4i", 0.2805, 0, 0.6998], ["Se", "8j", 0.2091, 0.3555, 0.6945]], "relaxed_in": "r²SCAN+rVV10", "starting_structure": "a calculated one from the Alexandria database"}, "values": {"neel_temperature_K": null}, "ground_state": {"method": "r²SCAN+rVV10", "program": "dft", "energy_above_hull_meV_per_atom": 22, "magnetic_order": "antiferromagnetic"}, "notes_on_the_results": {"notes": ["Because of the f moments of Np, none of the figures below is given as a value.", "They are fitted to E = −Σ J e·e over pairs of unit vectors, so a positive J favours parallel spins. There are 3 couplings, out to 8.7 Å, which take in those of longer bonds. Of the couplings, 1 is too small to tell from none, and taken as none. The fit misses the energies by 0.19 meV per spin, where those energies span 3.5 meV per spin. So large a misfit could hide weak couplings that matter, so the results are rough. The spins are Np 2.0 μB, as their shares of the net moment when all are parallel. Spin–orbit coupling is left out, and the functional describes the f moments of Np badly, so what follows may be far from the truth.", "The chief couplings in meV, each with the first atom's number of such neighbours and how their spins lie: Np–Np −0.81 (4 at 7.90 Å, opposed), −0.76 (2 at 7.93 Å, parallel).", "All of one atom's couplings add up to: Np +1.71 meV. In such a sum each counts as positive where it favours this order. In the model, parallel spins lie 3.2 meV per spin above this order, with the structure held.", "Cooled in UppASD, the model ends in a spiral or canted state, 0.33 meV per spin below this order. That gain is 28.0% of the cooled state's energy. In that state the Np–Np pairs at 7.90 Å that are opposed in this order have a mean cosine of −0.50, and the Np–Np pairs at 7.93 Å that are parallel in this order have a mean cosine of −0.50. The gain is under twice what the fit misses its own energies by, so it doesn't show which state is really lower.", "In a classical Monte Carlo (UppASD) the cooled state orders at 2.8 K, against 9.2 K in mean field. That state isn't the collinear order that was calculated. In one direction its order has next to no stiffness, since its layers or chains are hardly coupled or since couplings cancel, and a lone layer or chain of such spins never quite orders. So the Monte Carlo's figure is only an estimate: the temperature at which the order spreads across the finite sample that was simulated, or across one of its layers. Whether and where the real crystal orders would depend on its anisotropy and on quantum fluctuations, which are left out. The Curie–Weiss temperature is −18 K for these classical spins.", "The remaining notes are on the crystal's structure and ground state.", "The ground state's band edges weren't searched for again with spin–orbit coupling, so its gap with that may be too wide."]}, "run_times": {"this_property": ["r²SCAN+rVV10 single point, 10 runs (24 atoms, spin-polarised): from 52 s to 3.2 min (both of those: 24 k-points) on 16 vCPUs, summing to 18 min.", "UppASD, classical Heisenberg Monte Carlo temperature scan with the model's ground state (2 spins and 6 couplings per cell, supercells of some thousands of spins): 27 s on 16 vCPUs (Intel Xeon).", "Together these used 4.9 vCPU-hours."]}}